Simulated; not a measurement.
{"formula": "Pd6InTe2", "space_group": "P-62m", "property": "Bader charges", "method": {"name": "r²SCAN, with Bader's analysis of the density", "program": "our DFT code", "known_error": "In our tests on over 100 crystals, our DFT code's and VASP's mean charges of an element differed by 0.01 e in the median, and by about 0.3 e at most, in perchlorates, where our DFT code's match a calculation with all the electrons."}, "notes": ["Sites are numbered by element in the order of the structure's list, and are given only where an element's atoms differ by 0.05 e or more.", "A Bader charge is not an oxidation state: in a salt it's usually smaller, and in an alloy it also counts how the atoms share the space.", "Our own script averages the atoms' charges, and gives any maximum of the density on a bond between two like atoms of a non-metal or metalloid to those atoms.", "Electrons between the atoms, as in an electride, count as an atom's unless the density has a maximum there.", "The values leave out spin–orbit coupling."], "values": {"mean_charges_e": {"Pd": -0.18, "In": 0.69, "Te": 0.19}, "charges_of_unlike_sites_e": {"Pd1": -0.11, "Pd2": -0.25}, "mean_basin_volumes_Å3": {"Pd": 17.7, "In": 15.0, "Te": 20.4}}, "structure": {"cell": {"a": 7.127, "c": 3.68}, "sites": [["Pd", "3f", 0.3895, 0, 0], ["Pd", "3g", 0.729, 0, 0.5], ["In", "1a", 0, 0, 0], ["Te", "2d", "1/3", "2/3", 0.5]], "relaxed_in": "r²SCAN", "starting_structure": "a calculated one from the Alexandria database"}, "ground_state": {"method": "r²SCAN", "program": "our DFT code", "energy_above_hull_meV_per_atom": 94, "magnetic_order": "none"}, "run_times": {"this_property": ["Our DFT code, r²SCAN single point with Bader charges (9 atoms, 686 k-points): 55 s on 4 vCPUs (Intel Xeon)."]}}